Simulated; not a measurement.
{"formula": "MnFe", "space_group": "Pmmn", "property": "relaxed structure and formation energy", "method": {"name": "r²SCAN", "program": "dft", "known_error": "On magnetic metals in our tests, it missed measured formation enthalpies by 0.08 eV per atom and volumes by 2% on average. Its competing phases and elements may have used one too. Put on one zero, their energies agreed within 0.13 meV per atom in nine of ten, but about one magnetic run in fifty ended in another state."}, "notes": ["A learned potential took the relaxation's first steps, and DFT finished it. No distortion of lower symmetry was looked for, except any that an order of spins or orbitals brings, so the crystal may be unstable against one.", "The hull is built from a list of measured and predicted phases of these elements, in the same method. Most of those were relaxed by a learned potential and then loosely by DFT, which in a few left the potential's cell as it was.", "In our tests the cohesive energies of 22 transition metals missed by 0.4 eV per atom on average, and a compound carries its elements' errors in proportion.", "The states at the Fermi level are averaged over about 0.1 eV.", "The formation energy is relative to antiferromagnetic δ-Mn (lower in r²SCAN than its usual form) and ferromagnetic bcc Fe.", "r²SCAN puts the magnetic metals Cr, Fe and Co too low in energy beside many of their compounds, so one that has been made can seem unstable, most of all where that element is among its competing phases. In our tests, the formation energies of CoSb, Co₂P, Zr₂Co, HfCo₂, FeGe, FeSi and Cr₃Si lay about 0.1 to 0.2 eV per atom above measured ones, but those of Pt's alloys with Cr or Fe (CrPt₃, FePt, FePt₃ and Fe₃Pt) lay about as far below.", "r²SCAN can give a metal moments that are too large, or that the real one lacks, and can choose the wrong order.", "r²SCAN's large moments on Mn made several metals' volumes over 5% too large in our tests."], "caution": "Some of these results are doubtful; see the notes after them.", "structure": {"origin_choice": 2, "cell": {"a": 3.023, "b": 3.972, "c": 4.189}, "sites": [["Mn", "2a", 0.25, 0.25, 0.0199], ["Fe", "2b", 0.25, 0.75, 0.4942]], "relaxed_in": "r²SCAN", "before_relaxation": {"source": "a calculated one from the Open Quantum Materials Database", "space_group": "P-6m2", "cell": {"a": 2.459, "c": 3.916}, "sites": [["Mn", "1a", 0, 0, 0], ["Fe", "1d", "1/3", "2/3", 0.5]]}}, "values": {"formation_energy_eV_per_atom": 0.048, "energy_above_hull_meV_per_atom": 48, "cohesive_energy_eV_per_atom": 3.9, "band_gap_eV": 0.0, "states_at_fermi_level_per_eV_per_atom": 0.41, "unenhanced_sommerfeld_coefficient_mJ_per_K2_per_mol_of_atoms": 0.96, "density_g_per_cm3": 7.32, "volume_Å3_per_atom": 12.57, "magnetic_order": "antiferromagnetic", "kind_of_order_is_decided_in_this_method": true, "net_moment_μB_per_formula_unit": 0.0, "dimensions_of_bonding": 3, "is_polar": false, "nearest_neighbours_Å": {"Fe–Fe": 2.5, "Mn–Mn": 2.5}, "neighbours": {"Mn": "6 Mn (4 at 2.50 and 2 at 3.02 Å) and 8 Fe at 2.54 to 2.97 Å", "Fe": "4 Fe at 2.50 Å and 8 Mn at 2.54 to 2.97 Å"}, "lowest_mixture_of_other_formulas": [{"formula": "Fe", "share_of_atoms": 0.5}, {"formula": "Mn", "share_of_atoms": 0.5}], "energy_above_that_mixture_meV_per_atom": 48}, "notes_on_the_results": {"notes": ["The crystal's relaxation began in space group P-6m2 with 2 atoms in the primitive cell, and didn't keep that symmetry.", "Another structure of this formula, one from the Materials Project in space group P4/mmm, lies 67 meV per atom above the crystal.", "Against the structure on which the magnetic orders were first compared, the lowest one's relaxation strains the crystal by up to 15.7% and shifts atoms by up to 0.40 Å."]}, "run_times": {"relaxation_and_ground_state": ["The learned potential PET-OMat, first guess at the structure, which DFT may not use (2 atoms): 7 s on 4 vCPUs (AMD EPYC).", "r²SCAN single point, 27 runs (spin-polarised): from 5 s (2 atoms, 486 k-points) to 20 s (4 atoms, 1,650 k-points, light settings) on 4 vCPUs (AMD EPYC), summing to 5.0 min.", "r²SCAN single point, 14 runs (spin-polarised): from 10 s (4 atoms, 1,944 k-points, light settings) to 62 s (8 atoms, 3,072 k-points) on 16 vCPUs (AMD EPYC), summing to 4.9 min.", "r²SCAN relaxation, 2 runs (2 atoms, spin-polarised): 24 s (4,332 k-points, 6 steps) and 35 s (5,200 k-points, 9 steps) on 4 vCPUs (AMD EPYC).", "r²SCAN relaxation, 12 runs (spin-polarised): from 12 s (4 atoms, 980 k-points, 6 steps) to 32 s (8 atoms, 768 k-points, 6 steps) on 16 vCPUs (AMD EPYC), summing to 4.2 min.", "r²SCAN single point (4 atoms, 2,400 k-points, spin-polarised, light settings): 3.2 min on 4 vCPUs (AMD EPYC).", "r²SCAN single point with band energies (8 atoms, 3,072 k-points, bands at 371 k-points, spin-polarised): 37 s on 16 vCPUs (AMD EPYC).", "Together these used 3.2 vCPU-hours."]}}